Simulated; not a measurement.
{"material": "amorphous SiO₂/largely crystalline HfO₂ with an oxide layer of 75% Sr and 25% Lu", "family": "dipole layers between amorphous silica and largely crystalline hafnia", "design": {"dopant": "Sr", "codopant": "Lu", "share": 25}, "added_cations_1e14_per_cm2": {"Lu": 1.81, "Sr": 5.44}, "method": "Learned potentials made this structure. NEP89 quenched the two films, and PET-MAD relaxed them, and then, with every mass set to 25 u, melted the middle of the stack at 5000 K, held it at 3200 K for 4.5 ps, cooled it to 1400 K in 9 ps and then to 100 K, and relaxed it. r²SCAN at 500 eV (PAW, Γ point, dipole correction) then relaxed it for up to 12 steps, towards 0.12 eV/Å. Atoms tagged 0 stayed where the potentials put them, and those tagged 2 moved as one body. The undoped stacks' and crystalline oxides' values were calculated beforehand in the DFT code, with the same PAW files. A threshold shift is the vacuum step of a blank, which is the same stack with a layer of HfO₂, less this stack's.", "check_against_measurements": "This method missed its check: for six elements, differences between mean shifts were 0.32 V off, where 0.25 was allowed and predicting no change gives 0.44. That supports a large change's direction, and not its size. The other quantities are unchecked. No measured shift was compared for Lu. Measured with Sr alone, in other stacks: the most negative of five caps of unknown dose (Kirsch et al., Applied Physics Letters, 2008), whose shifts were 0.25 to 0.6 V in size (Sivasubramani et al., VLSI Symposium 2007).", "limits": "There is no silicon channel, gate metal or fixed charge, and the layer was put at the interface by hand. The potentials have no explicit long-range electrostatics. PET-MAD's energies favour large dipoles more than r²SCAN's do, so it probably exaggerates differences between layers. The slab's free faces can set its gap. The melt's height is fixed by an assumed volume for each oxide, which the added thickness mostly repeats.", "note": "This is one small glass. Its step scatters from glass to glass by 0.6 to 1.2 V, depending on the layer, so only the mean of many is a prediction. A state's shares are as the DFT code divides it among the atoms, and another division would give other shares.", "zero_of_the_shifts": "The blank only adds HfO₂ to HfO₂, which should shift nothing, yet its vacuum step lies 0.26 ± 0.05 V from that of the stack with no layer, for an unknown cause. So the zero of these shifts is unsure by about that much, and those from the blank were mostly more negative than the measured ones.", "threshold_shift_of_all_cells_V": {"mean": -1.041, "standard_error": 0.085, "cells": 128, "mean_from_the_stack_with_no_layer": -0.776}, "r2SCAN": {"vacuum_step_hafnia_less_silica_eV": 0.064, "slab_gap_eV": 4.093, "highest_filled_state_shares": {"O": 0.92, "Si": 0.01, "Hf": 0.02, "Sr": 0.01, "Lu": 0.04}, "lowest_empty_state_shares": {"O": 0.64, "Si": 0.29, "Hf": 0.01, "Sr": 0.05, "Lu": 0.0}, "threshold_shift_V": -0.518, "largest_force_left_eV_per_angstrom": 0.06, "dopants": {"Lu": {"effective_coordination_number": 5.72, "oxygen_bond_angstrom": 2.211, "share_of_its_oxygens_on_Si": 0.1, "share_of_its_oxygens_on_Hf": 0.9}, "Sr": {"effective_coordination_number": 5.32, "oxygen_bond_angstrom": 2.524, "share_of_its_oxygens_on_Si": 0.64, "share_of_its_oxygens_on_Hf": 0.6}}, "Si_O_Si_bridges": 42, "oxygens_on_one_Si": 12, "O_O_bonds": 0}, "structure_from_the_learned_potentials": {"cell_angstrom": [10.5, 10.5, 30.0], "elements": "O O Si Si Si O O O Si O O Si O O Si O Si O Si Si O O O O O Si O Si O O O O Si O Si Si O O Si O O O O Si O O O O O O Si O O Si O O O O O O Si O Si O Si Si O O O Si Si O O O O O O O Hf O O Hf O Hf O Hf Hf O Hf O Hf Hf O O Hf O O O Hf O O O O O O Hf O O Hf O O Hf O O Hf O Hf O Hf O Hf Hf Hf O Hf O Hf O O O Hf O O O O O O O O O Hf O O Hf O Sr O Sr O O Lu O O Sr Sr Sr O Lu O O Sr", "tags": "11100011100110011011101000011110000000100010011110101111001111101011100022111121112122111221121122212221122111211111211112212211121212112211111211111111111111111", "positions_angstrom": [[4.816, 8.743, 10.583], [9.199, 0.642, 14.348], [0.657, 6.268, 11.462], [5.177, 0.056, 7.228], [10.236, 8.836, 7.614], [8.065, 0.122, 8.927], [3.102, 0.17, 10.547], [0.409, 2.376, 12.915], [6.217, 1.459, 12.543], [1.141, 4.42, 8.008], [4.697, 5.555, 6.047], [1.392, 3.313, 12.024], [7.322, 2.561, 12.41], [2.021, 5.082, 5.643], [1.091, 3.98, 6.441], [1.482, 7.071, 12.543], [5.423, 7.505, 11.475], [6.965, 6.523, 7.191], [9.334, 10.275, 9.963], [4.793, 4.85, 9.85], [1.196, 6.348, 9.887], [5.476, 10.496, 8.791], [8.053, 7.064, 9.511], [4.266, 1.364, 6.829], [8.49, 2.088, 7.198], [3.159, 6.142, 6.173], [2.283, 10.496, 5.857], [4.764, 10.312, 10.243], [2.794, 3.713, 12.759], [1.866, 2.509, 10.684], [5.21, 6.263, 10.473], [9.384, 10.019, 6.818], [2.674, 8.983, 6.371], [4.204, 9.258, 6.949], [2.622, 1.268, 6.841], [8.585, 3.684, 6.855], [8.774, 4.814, 8.035], [2.877, 6.382, 7.76], [1.772, 1.069, 9.974], [6.706, 0.15, 6.622], [2.934, 7.616, 5.489], [1.292, 8.655, 7.203], [1.314, 0.282, 14.277], [8.154, 0.487, 7.349], [1.854, 2.555, 6.263], [8.684, 9.338, 11.126], [3.204, 4.683, 9.635], [6.641, 0.394, 13.74], [5.015, 3.758, 11.032], [9.471, 7.399, 7.421], [4.429, 3.664, 12.56], [7.084, 4.106, 6.264], [7.047, 7.555, 11.858], [7.674, 0.869, 14.969], [5.724, 0.584, 11.261], [4.786, 8.887, 17.175], [10.009, 3.853, 6.008], [5.543, 4.683, 8.411], [4.729, 7.617, 12.875], [9.596, 6.811, 11.552], [8.404, 7.706, 10.958], [5.046, 4.791, 13.533], [0.159, 1.403, 14.197], [2.164, 1.002, 8.401], [3.712, 8.588, 15.982], [2.068, 5.464, 8.824], [0.552, 4.65, 11.736], [0.163, 0.729, 10.35], [4.761, 2.122, 13.025], [8.352, 6.4, 8.053], [6.032, 5.204, 6.937], [10.206, 9.215, 9.195], [9.401, 3.293, 22.866], [1.895, 10.153, 22.247], [9.785, 1.703, 20.926], [5.285, 3.63, 19.628], [4.411, 1.304, 20.776], [2.288, 6.742, 18.685], [3.338, 8.554, 22.696], [0.172, 2.335, 15.532], [7.788, 4.251, 20.997], [8.503, 5.919, 17.329], [9.98, 8.637, 24.511], [5.938, 3.704, 21.575], [1.926, 1.558, 24.172], [3.107, 1.517, 22.509], [6.263, 10.316, 17.862], [4.948, 5.549, 21.528], [3.242, 1.533, 18.968], [4.155, 3.335, 22.662], [8.712, 1.374, 22.662], [3.467, 8.494, 18.858], [0.177, 8.461, 20.317], [6.836, 4.709, 23.407], [5.868, 10.454, 21.562], [5.286, 9.53, 19.758], [9.792, 6.987, 22.625], [7.238, 7.7, 24.437], [5.963, 6.573, 23.486], [1.892, 1.704, 20.674], [9.906, 10.128, 22.371], [1.53, 3.509, 22.372], [2.007, 8.605, 24.326], [6.908, 1.833, 21.684], [4.763, 4.995, 17.396], [0.652, 6.88, 24.086], [1.749, 6.769, 22.387], [2.516, 3.572, 18.77], [6.55, 7.606, 20.241], [2.524, 5.067, 20.69], [1.918, 4.984, 24.395], [0.543, 0.06, 20.537], [2.051, 1.611, 17.238], [4.951, 3.193, 15.598], [9.082, 8.587, 18.994], [2.334, 8.768, 16.823], [8.745, 5.197, 22.627], [8.163, 6.676, 19.31], [1.052, 3.577, 20.335], [2.293, 4.492, 15.849], [1.204, 6.78, 20.439], [3.049, 5.13, 22.687], [0.538, 3.342, 24.067], [7.17, 1.418, 18.572], [8.408, 8.496, 23.032], [9.922, 1.376, 24.354], [4.163, 4.974, 15.501], [10.418, 5.214, 20.702], [4.015, 9.568, 14.768], [7.405, 10.29, 23.03], [4.06, 5.181, 19.269], [9.942, 5.167, 24.407], [7.796, 9.114, 20.837], [5.422, 8.345, 22.249], [7.426, 6.815, 22.009], [2.952, 8.112, 20.79], [3.968, 6.72, 23.747], [4.333, 10.478, 22.934], [2.323, 10.204, 19.187], [4.916, 6.991, 19.21], [1.0, 3.394, 17.003], [10.204, 5.024, 16.757], [7.204, 8.67, 18.342], [0.714, 10.226, 23.96], [4.707, 1.207, 17.635], [3.512, 1.388, 15.209], [10.428, 3.086, 18.725], [7.556, 4.21, 14.078], [9.791, 7.768, 17.331], [7.767, 4.186, 17.96], [8.441, 2.829, 19.497], [9.9, 10.433, 18.863], [7.465, 6.194, 15.683], [0.503, 10.338, 16.753], [2.747, 9.012, 12.726], [1.18, 6.724, 16.05], [7.474, 2.318, 15.596], [6.062, 3.065, 17.379], [3.782, 7.036, 15.508], [7.305, 10.205, 16.062], [6.414, 8.224, 14.542]]}, "structure_after_r2SCAN": {"cell_angstrom": [10.5, 10.5, 30.0], "elements": "O O Si Si Si O O O Si O O Si O O Si O Si O Si Si O O O O O Si O Si O O O O Si O Si Si O O Si O O O O Si O O O O O O Si O O Si O O O O O O Si O Si O Si Si O O O Si Si O O O O O O O Hf O O Hf O Hf O Hf Hf O Hf O Hf Hf O O Hf O O O Hf O O O O O O Hf O O Hf O O Hf O O Hf O Hf O Hf O Hf Hf Hf O Hf O Hf O O O Hf O O O O O O O O O Hf O O Hf O Sr O Sr O O Lu O O Sr Sr Sr O Lu O O Sr", "tags": "11100011100110011011101000011110000000100010011110101111001111101011100022111121112122111221121122212221122111211111211112212211121212112211111211111111111111111", "positions_angstrom": [[4.805, 8.625, 10.506], [9.393, 0.46, 14.221], [0.692, 6.24, 11.442], [5.177, 0.056, 7.228], [10.236, 8.836, 7.614], [8.065, 0.122, 8.927], [3.117, 0.104, 10.521], [0.502, 2.35, 12.942], [6.303, 1.301, 12.51], [1.141, 4.42, 8.008], [4.697, 5.555, 6.047], [1.472, 3.278, 12.029], [7.406, 2.388, 12.289], [2.021, 5.082, 5.643], [1.091, 3.98, 6.441], [1.558, 7.041, 12.478], [5.458, 7.439, 11.455], [6.965, 6.523, 7.191], [9.339, 10.278, 9.969], [4.802, 4.789, 9.852], [1.165, 6.337, 9.851], [5.476, 10.496, 8.791], [8.079, 7.056, 9.511], [4.266, 1.364, 6.829], [8.49, 2.088, 7.198], [3.159, 6.142, 6.173], [2.283, 10.496, 5.857], [4.766, 10.211, 10.229], [2.892, 3.636, 12.739], [1.915, 2.468, 10.682], [5.288, 6.156, 10.511], [9.384, 10.019, 6.818], [2.674, 8.983, 6.371], [4.204, 9.258, 6.949], [2.622, 1.268, 6.841], [8.585, 3.684, 6.855], [8.774, 4.814, 8.035], [2.877, 6.382, 7.76], [1.791, 1.034, 9.979], [6.706, 0.15, 6.622], [2.934, 7.616, 5.489], [1.292, 8.655, 7.203], [1.535, 0.185, 14.146], [8.154, 0.487, 7.349], [1.854, 2.555, 6.263], [8.711, 9.323, 11.124], [3.204, 4.699, 9.651], [6.769, 0.27, 13.717], [5.025, 3.622, 10.952], [9.471, 7.399, 7.421], [4.519, 3.54, 12.509], [7.084, 4.106, 6.264], [7.081, 7.533, 11.838], [7.888, 0.649, 14.902], [5.756, 0.373, 11.29], [5.055, 8.675, 17.129], [10.009, 3.853, 6.008], [5.543, 4.683, 8.411], [4.78, 7.54, 12.858], [9.633, 6.788, 11.556], [8.445, 7.688, 10.959], [5.191, 4.657, 13.453], [0.341, 1.263, 14.153], [2.164, 1.002, 8.401], [3.948, 8.399, 15.958], [2.068, 5.464, 8.824], [0.632, 4.619, 11.729], [0.167, 0.733, 10.335], [4.851, 1.995, 12.968], [8.352, 6.4, 8.053], [6.032, 5.204, 6.937], [10.206, 9.215, 9.195], [9.736, 3.031, 22.835], [2.23, 9.892, 22.216], [10.113, 1.436, 20.9], [5.619, 3.371, 19.598], [4.73, 1.04, 20.741], [2.586, 6.499, 18.645], [3.672, 8.292, 22.664], [0.369, 2.078, 15.56], [8.118, 3.987, 20.964], [8.766, 5.668, 17.305], [10.314, 8.376, 24.479], [6.28, 3.446, 21.551], [2.261, 1.297, 24.141], [3.442, 1.255, 22.478], [6.552, 10.059, 17.816], [5.291, 5.298, 21.483], [3.542, 1.28, 18.939], [4.49, 3.074, 22.63], [9.047, 1.113, 22.63], [3.784, 8.238, 18.846], [0.491, 8.198, 20.294], [7.171, 4.448, 23.375], [6.203, 10.192, 21.529], [5.601, 9.268, 19.713], [10.127, 6.726, 22.593], [7.573, 7.438, 24.406], [6.298, 6.312, 23.454], [2.209, 1.452, 20.643], [10.241, 9.867, 22.339], [1.865, 3.248, 22.341], [2.342, 8.343, 24.294], [7.243, 1.566, 21.62], [5.032, 4.724, 17.369], [0.987, 6.618, 24.054], [2.084, 6.507, 22.356], [2.821, 3.316, 18.742], [6.847, 7.336, 20.224], [2.848, 4.817, 20.657], [2.253, 4.723, 24.364], [0.874, -0.205, 20.508], [2.312, 1.34, 17.223], [5.32, 3.03, 15.477], [9.381, 8.335, 18.98], [2.575, 8.562, 16.794], [9.08, 4.935, 22.595], [8.443, 6.419, 19.278], [1.369, 3.32, 20.318], [2.59, 4.207, 15.85], [1.522, 6.524, 20.423], [3.384, 4.868, 22.655], [0.872, 3.08, 24.035], [7.482, 1.153, 18.492], [8.743, 8.235, 23.001], [10.256, 1.115, 24.322], [4.424, 4.77, 15.488], [10.743, 4.962, 20.695], [4.208, 9.401, 14.758], [7.74, 10.028, 22.998], [4.391, 4.911, 19.256], [10.277, 4.906, 24.376], [8.099, 8.852, 20.8], [5.757, 8.083, 22.217], [7.756, 6.558, 21.977], [3.287, 7.838, 20.763], [4.302, 6.459, 23.716], [4.668, 10.216, 22.902], [2.66, 9.944, 19.184], [5.235, 6.727, 19.153], [1.262, 3.13, 17.002], [10.487, 4.768, 16.783], [7.522, 8.438, 18.289], [1.048, 9.965, 23.928], [5.0, 0.993, 17.581], [3.786, 1.224, 15.222], [10.728, 2.822, 18.72], [7.654, 3.97, 14.056], [10.069, 7.508, 17.313], [8.064, 3.929, 17.939], [8.739, 2.541, 19.473], [10.218, 10.17, 18.837], [7.706, 5.934, 15.655], [0.723, 10.116, 16.68], [2.828, 8.957, 12.742], [1.497, 6.461, 16.194], [7.748, 2.081, 15.577], [6.361, 2.824, 17.33], [4.075, 6.836, 15.507], [7.545, 9.955, 15.967], [6.571, 7.981, 14.517]]}, "run_times": ["melt and quench of 2 cells with the learned potential PET-MAD, 64 runs (161 atoms): 2,335 to 5,266 s each on 4 vCPUs (AMD EPYC, Intel Xeon).", "r²SCAN relaxation, 128 runs (161 atoms): 110 to 1,275 s each on 16 vCPUs (AMD EPYC, Intel Xeon).", "HSE06 single point, 4 runs (161 atoms): 382 to 676 s each on 16 vCPUs (AMD EPYC)."]}